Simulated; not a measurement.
{"formula": "Bi2Po2Se", "space_group": "R-3m", "property": "relaxed structure and formation energy", "method": {"name": "r²SCAN+rVV10", "program": "dft", "known_error": "On layered crystals in our tests, it missed measured formation enthalpies by 0.08 eV per atom and volumes by 1.9% on average."}, "notes": ["A learned potential took the relaxation's first steps, and DFT finished it. No distortion of lower symmetry was looked for, except any that an order of spins or orbitals brings, so the crystal may be unstable against one.", "The hull is built from a list of measured and predicted phases of these elements, in the same method. Most of those were relaxed by a learned potential and then loosely by DFT, which in a few left the potential's cell as it was.", "Without spin–orbit coupling, which lowers free atoms of Tl, Pb, Bi and Po, the cohesive energy is too high.", "The density takes Po's mass number as 209.", "Our list of phases has no other structure of this formula, so none was compared.", "Nearly all the compounds of Po from which the hull is built are copies of like elements' compounds, so a missing competing phase is likelier than usual.", "Polonium has no stable isotope, so this crystal is radioactive.", "Without spin–orbit coupling, the gap in r²SCAN+rVV10 of a compound of Pb, Bi or Po can be far wider than the real one, as it is in PbTe and Bi₂Te₃.", "With spin–orbit coupling a gap in r²SCAN+rVV10 is usually too narrow, so it needn't be nearer the real one than the gap without."], "caution": "Some of these results are doubtful; see the notes after them.", "structure": {"cell": {"a": 4.368, "c": 31.003}, "sites": [["Bi", "6c", 0, 0, 0.3917], ["Po", "6c", 0, 0, 0.2156], ["Se", "3a", 0, 0, 0]], "relaxed_in": "r²SCAN+rVV10", "before_relaxation": {"source": "a guess, made by putting other elements into another crystal's structure, with its cell estimated from like compounds, by learned potentials and a fit to DFT's volumes", "space_group": "R-3m", "cell": {"a": 4.405, "c": 32.288}, "sites": [["Bi", "6c", 0, 0, 0.3899], ["Po", "6c", 0, 0, 0.2199], ["Se", "3a", 0, 0, 0]]}}, "values": {"formation_energy_eV_per_atom": -0.277, "energy_above_hull_meV_per_atom": 0, "cohesive_energy_eV_per_atom": 2.81, "band_gap_eV": 0.14, "gap_is_direct": true, "least_direct_gap_eV": 0.14, "density_g_per_cm3": 8.9, "volume_Å3_per_atom": 34.14, "magnetic_order": "none", "formation_energy_with_spin_orbit_eV_per_atom": -0.186, "band_gap_with_spin_orbit_eV": 0.0, "states_at_fermi_level_with_spin_orbit_per_eV_per_atom": null, "dimensions_of_bonding": 2, "is_polar": false, "nearest_neighbours_Å": {"Bi–Se": 3.1, "Bi–Po": 3.12}, "neighbours": {"Bi": "3 Se at 3.10 Å and 3 Po at 3.12 Å", "Po": "3 Bi at 3.12 Å", "Se": "6 Bi at 3.10 Å [SeBi₆ octahedron]"}, "shortest_distances_of_other_pairs_Å": {"Po–Po": 3.95}, "lowest_mixture_of_other_formulas": [{"formula": "Bi4Po3Se3", "space_group": "Cm", "share_of_atoms": 0.667, "formation_energy_eV_per_atom": -0.315, "structure_is_by_analogy": true}, {"formula": "Bi2Po3", "space_group": "R-3m", "share_of_atoms": 0.333, "formation_energy_eV_per_atom": -0.162, "structure_is_by_analogy": true}], "energy_above_that_mixture_meV_per_atom": -13}, "notes_on_the_results": {"notes": ["The values with spin–orbit coupling rest on a further run, with no atom moved. All the others leave it out. In our tests on four compounds of Pb, formation energies lay 0.12 eV per atom below measured enthalpies on average without the coupling, and 0.03 below with it. Its states at the Fermi level have no value with spin–orbit coupling, since the mesh of k-points doesn't resolve so few.", "With a gap as narrow as this crystal's, r²SCAN+rVV10 can put the wrong valley lowest, as it does in Ge.", "Through its 3 Se, Bi shares edges with 3 Bi, and corners with 9 Bi (Bi–Se–Bi 89 to 180°). That count leaves out Po.", "The strongest bonds, judged by their lengths, form layers, and the shortest contact between those is Po–Po at 3.95 Å.", "The formation energy is relative to rhombohedral Bi, simple cubic Po and trigonal Se.", "The relaxed crystal is itself among the listed phases, one built by analogy with a form of Bi₂Te₂Se.", "No moments survive from a start with parallel spins.", "The band gap is direct, at Γ.", "With spin–orbit coupling it has no gap, as the valence and conduction bands overlap by at least 0.13 eV."]}, "run_times": {"relaxation_and_ground_state": ["The learned potential PET-MAD, first guess at the structure, which DFT may not use (5 atoms): 12 s on 4 vCPUs (AMD EPYC).", "r²SCAN+rVV10 single point, 4 runs (5 atoms): from 8 s (100 k-points, light settings) to 15 s (64 k-points, spin-polarised) on 4 vCPUs (AMD EPYC), summing to 43 s.", "r²SCAN+rVV10 relaxation (5 atoms, 121 k-points, 10 steps): 1.7 min on 4 vCPUs (AMD EPYC).", "r²SCAN+rVV10 relaxation (5 atoms, 338 k-points, 11 steps): 53 s on 16 vCPUs (AMD EPYC).", "r²SCAN+rVV10 single point with band energies, 3 runs (5 atoms, 144 k-points): from 8 s (bands at 16 k-points) to 12 s (bands at 94 k-points) on 4 vCPUs (AMD EPYC), summing to 28 s.", "r²SCAN+rVV10+SOC single point with band energies (5 atoms, 100 k-points, bands at 7 k-points): 44 s on 4 vCPUs (AMD EPYC).", "r²SCAN+rVV10+SOC single point with density of states (5 atoms, 121 k-points, 968-point k-mesh for the density of states): 64 s on 16 vCPUs (Intel Xeon).", "Together these used 47 vCPU-minutes."]}}